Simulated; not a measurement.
{"formula": "C15H23NO5", "space_group": "P1", "property": "orbital make-up of the electronic states", "method": {"name": "r²SCAN+rVV10, with Löwdin's projections of the states", "program": "our DFT code", "known_error": "In our tests on 61 crystals, our DFT code and VASP agreed within 0.05 eV on a centre and 1 point on a share nine times in ten, but another choice of orbitals often changes a share by 10 to 60% of itself, and typically moves a centre by 0.1 eV, or by 0.3 for an early metal's d and 0.7 for a metal's p."}, "notes": ["Our DFT code projects the states on free atoms' orbitals, made orthogonal by Löwdin's method, and our own script averages over energy, so counts and shares are approximate.", "A shell's centre is the mean energy of the middle 80% of its filled states, over all its element's atoms, and its marks are the means around their 10% and 90% points. Its count includes its share of the bonds, so a formally empty shell has one too.", "Energies are from the valence-band top, and states are counted down to −12 eV. A shell may have gaps between its marks, so its centre is a mean and needn't be a level. Weight in a distant band can pull a mark far out, and the centre too.", "The shares of the highest filled and the lowest empty state are means over any states that are degenerate with them. Those within 0.3 eV can differ, since a flatter band nearby can outweigh that state.", "The rest of the states lies in shells that aren't named, such as most elements' outer s, or in no orbital, as between the atoms.", "The remaining notes are on the crystal's structure and ground state.", "In a crystal of molecules, the gap in r²SCAN+rVV10 was typically 35 to 45% narrower than by G₀W₀ in our tests."], "caution": "Some of these results are doubtful; see the notes after them.", "structure": {"cell": {"a": 6.082, "b": 7.807, "c": 8.508, "alpha": 70.68, "beta": 71.23, "gamma": 82.26}, "sites": [["C", "1a", 0, 0, 0], ["C", "1a", 0.0043, 0.8145, 0.1417], ["C", "1a", 0.0114, 0.3991, 0.4455], ["C", "1a", 0.0626, 0.139, 0.0687], ["C", "1a", 0.1446, 0.9147, 0.4073], ["C", "1a", 0.1829, 0.0043, 0.8274], ["C", "1a", 0.2361, 0.4471, 0.3839], ["C", "1a", 0.3956, 0.4136, 0.2321], ["C", "1a", 0.4517, 0.4865, 0.7378], ["C", "1a", 0.608, 0.4855, 0.1463], ["C", "1a", 0.7162, 0.9672, 0.5248], ["C", "1a", 0.7582, 0.0453, 0.9761], ["C", "1a", 0.8493, 0.4518, 0.591], ["C", "1a", 0.9139, 0.9597, 0.365], ["C", "1a", 0.9287, 0.6638, 0.0974], ["H", "1a", 0.0427, 0.2769, 0.9855], ["H", "1a", 0.1292, 0.7888, 0.5153], ["H", "1a", 0.143, 0.9112, 0.7697], ["H", "1a", 0.1845, 0.7793, 0.1439], ["H", "1a", 0.1814, 0.0245, 0.447], ["H", "1a", 0.1907, 0.1416, 0.7357], ["H", "1a", 0.2452, 0.1164, 0.0683], ["H", "1a", 0.2906, 0.9002, 0.297], ["H", "1a", 0.2933, 0.5207, 0.4513], ["H", "1a", 0.285, 0.4657, 0.7267], ["H", "1a", 0.355, 0.9656, 0.845], ["H", "1a", 0.3376, 0.3304, 0.1741], ["H", "1a", 0.4682, 0.4057, 0.8653], ["H", "1a", 0.4675, 0.629, 0.7214], ["H", "1a", 0.5524, 0.9911, 0.4931], ["H", "1a", 0.6256, 0.6466, 0.2949], ["H", "1a", 0.628, 0.0449, 0.0995], ["H", "1a", 0.7154, 0.4569, 0.0281], ["H", "1a", 0.7127, 0.8395, 0.6289], ["H", "1a", 0.7105, 0.9482, 0.9257], ["H", "1a", 0.7397, 0.078, 0.5685], ["H", "1a", 0.7559, 0.1803, 0.8828], ["H", "1a", 0.9433, 0.331, 0.3795], ["O", "1a", 0.0545, 0.6059, 0.9811], ["O", "1a", 0.6268, 0.4309, 0.6019], ["O", "1a", 0.8571, 0.8225, 0.3073], ["O", "1a", 0.8988, 0.5086, 0.6925], ["O", "1a", 0.9137, 0.1317, 0.2382], ["N", "1a", 0.7067, 0.6049, 0.1891]], "relaxed_in": "r²SCAN+rVV10", "starting_structure": "a measured one from the Crystallography Open Database"}, "values": {"filled_shells": {"C 2p": {"electrons_per_atom": 2.7, "centre_eV": -5.29, "lower_mark_eV": -8.8, "upper_mark_eV": -2.3}, "H 1s": {"electrons_per_atom": 0.7, "centre_eV": -5.35, "lower_mark_eV": -9.2, "upper_mark_eV": -3.1}, "O 2p": {"electrons_per_atom": 4.4, "centre_eV": -3.98, "lower_mark_eV": -8.0, "upper_mark_eV": -1.3}, "N 2p": {"electrons_per_atom": 3.7, "centre_eV": -6.77, "lower_mark_eV": -10.8, "upper_mark_eV": -1.4}}, "shares_within_0.3_eV_of_the_valence_band_top_percent": {"C 2p": 68, "N 2p": 16, "O 2p": 14, "H 1s": 1, "the rest": 1}, "shares_within_0.3_eV_of_the_conduction_band_bottom_percent": {"C 2p": 77, "O 2p": 16, "H 1s": 1, "N 2p": 1, "the rest": 4}, "shares_of_the_highest_filled_state_percent": {"C 2p": 67, "N 2p": 18, "O 2p": 13, "the rest": 1}, "shares_of_the_lowest_empty_state_percent": {"C 2p": 79, "O 2p": 15, "H 1s": 2, "N 2p": 1, "the rest": 4}}, "ground_state": {"method": "r²SCAN+rVV10", "program": "our DFT code", "energy_above_hull_meV_per_atom": 168, "magnetic_order": "none"}, "notes_on_the_results": {"notes": ["What a shell has below the lowest energy that is counted, as in the 2s bands of N, O and F, is left out, so its count can be short. That limit may run through a band here, so the marks and centres of N 2p may depend on it.", "The remaining notes are on the crystal's structure and ground state.", "Its volume ends 6% smaller than in the measured structure from which it began. The calculation leaves out thermal and zero-point expansion."]}, "run_times": {"this_property": ["Our DFT code, r²SCAN+rVV10 single point with density of states (44 atoms, 80 k-points, 640-point k-mesh for the density of states): 3.7 min on 16 vCPUs (Intel Xeon)."]}}